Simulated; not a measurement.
{"formula": "BeO", "space_group": "P6_3mc", "property": "relaxed structure and ground state", "method": {"name": "r²SCAN", "program": "dft", "in_general": "The crystal is relaxed with density functional theory in a plane-wave PAW code, using r²SCAN, a meta-GGA functional, with spin. DFT starts from a learned potential's guess (PET-MAD or PET-OMat) where that lies near the starting structure, and from the starting structure too where the guess goes far. A few collinear magnetic orders are tried wherever a moment survives, and the relaxation keeps the starting symmetry unless such an order lowers it. All this is at 0 K, for perfectly ordered crystals, without zero-point energy, spin–orbit coupling, a Hubbard U or long-range dispersion forces."}, "structure": {"cell": {"a": 2.69, "c": 4.37}, "sites": [["Be", "2b", "1/3", "2/3", 0], ["O", "2b", "1/3", "2/3", 0.3777]], "relaxed_in": "r²SCAN", "starting_structure": "a measured one from the Crystallography Open Database", "before_relaxation": {"space_group": "P6_3mc", "cell": {"a": 2.698, "c": 4.38}, "sites": [["Be", "2b", "1/3", "2/3", 0], ["O", "2b", "1/3", "2/3", 0.378]]}}, "values": {"volume_Å3_per_atom": 6.85, "density_g_per_cm3": 3.03, "formation_energy_eV_per_atom": -2.978, "cohesive_energy_eV_per_atom": 6.3, "band_gap_eV": 8.55, "least_direct_gap_eV": 8.55, "magnetic_order": "none"}, "measured": ["Measured at an unlisted temperature: a = 2.698 Å and c = 4.380 Å (Wyckoff, Crystal Structures, volume 1, 1963; COD 9008861). The relaxed volume is 0.8% smaller. In the measured cell, the relaxed fractional coordinates put every atom within 0.01 Å of its measured place."], "notes_on_the_results": {"notes": ["Relaxed BeO: space group P6_3mc, 4 atoms in the primitive cell, 6.85 Å³ per atom, 3.03 g/cm³", "Neighbours: Be has 4 O (3 at 1.64 and 1 at 1.65 Å) [BeO₄ tetrahedron]. O has 4 Be (3 at 1.64 and 1 at 1.65 Å). The shortest Be–Be distance is 2.68 Å.", "Formation energy: −2.978 eV per atom, from hcp Be (space group P6_3/mmc) and O₂ molecules.", "Magnetism: no moments survive from a start with parallel spins.", "Band gap (r²SCAN): 8.55 eV, direct, at Γ."]}, "run_times": {"this_calculation": ["r²SCAN single point, 2 runs (4 atoms): 3 s (1,764 k-points) and 5 s (486 k-points, spin-polarised) on 4 vCPUs (Intel Xeon).", "r²SCAN relaxation (4 atoms, 486 k-points, 5 steps): 2 s on 4 vCPUs (AMD EPYC 9R45).", "r²SCAN single point with band energies, 2 runs (4 atoms, 486 k-points): 1 s (bands at 3 k-points) and 3 s (bands at 174 k-points) on 4 vCPUs (Intel Xeon).", "Together these used 56 vCPU-seconds."]}}